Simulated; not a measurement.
{"material": "Fm-3m LaH₂(111) on Pm-3m RuAl(110)", "family": "joints between two conductors", "design": {"substrate": "RuAl", "film": "LaH2", "fit": 1}, "method": "One abrupt interface between two stoichiometric slabs in vacuum, at 0 K, with the film strained to the substrate. Indices are on the axes of each space group's standard setting. Each crystal was relaxed beforehand in r²SCAN+rVV10 in VASP. The learned potential PET-MAD ranked its faces and endings, and with D3 chose the arrangement, and but for magnetic metals and some other magnets set the film's thinning and inner displacements and each slab's far face, which DFT holds as they are. r²SCAN+rVV10 in our DFT code (PAW, 480 eV, dipole correction) relaxed up to 6 Å on each side of the interface, and the same atoms of each slab alone, for up to three pairs of endings. The values are those of the pair with the highest work of separation less the cost of its two cuts, which is the potential's less what the bare slabs gain in DFT.", "check_against_measurements": {"summary": "The works were compared with published values for 30 pairs. The 6 pairs of solid elements, whose values rest on estimated surface energies, were 0.27 J/m² off (root mean square), but the 24 of a metal on a carbide, nitride or boride, mostly measured as liquid drops and then raised by 28% (the median by which the solid metals' calculated surface energies exceed their liquids' measured surface tensions), were 1.3 J/m² too high on average, and their differences hardly beat predicting none (1.15 against 1.26 J/m²). The work functions of 41 faces, nearly all of elements, were 0.31 eV off, and 0.11 eV too low on average. Works between other compounds, and the distance, are unchecked. About a fifth of the library was added after this comparison: most of its magnets, ordered alloys and semimetals, every crystal of over 24 atoms, and those with Pr, Nd or a noble gas.", "properties": {"work of separation": {"bar": "missed, with an error in a change of 1.18 J/m², against a bar of 0.45 and 1.44 for predicting no change", "least_change_taken_as_resolved": "1.45 J/m²"}, "contact potential": {"bar": "missed, with an error in a change of 0.41 eV, against a bar of 0.30 and 0.82 for predicting no change", "least_change_taken_as_resolved": "0.45 eV"}}}, "warnings": ["Nothing tests how far the two crystals would react in time, or whether this interface could be grown. Other faces, endings or oxygen contents can give very different values."], "caution": "Some of these results are doubtful; see the notes after them.", "substrate": {"formula": "RuAl", "space_group": "Pm-3m", "lattice_lengths_A": [2.979, 2.979, 2.979], "face": "(110)", "cells_in_the_ending": 1, "outer_planes_before_relaxing": "RuAl, RuAl at 2.1 Å", "on_the_relaxed_bare_face": "each element's outermost atom lies at a depth of 0.0 Å for Ru and 0.0 Å for Al", "bare_work_function_eV": 4.83}, "film": {"formula": "LaH2", "space_group": "Fm-3m", "lattice_lengths_A": [5.651, 5.651, 5.651], "face": "(111)", "cells_in_the_ending": 1, "outer_planes_before_relaxing": "H, La at 0.8 Å, H at 1.6 Å", "on_the_relaxed_bare_face": "each element's outermost atom lies at a depth of 0.0 Å for H and 0.9 Å for La", "note": "The lattice lengths are the unstrained crystal's, and the bare levels the strained film's.", "bare_work_function_eV": 2.6}, "fit": "9 cells of LaH₂(111) on 10 of RuAl(110), with [2-31] along [1-1-1], in 125.5 Å² and 228 atoms; the film is strained by +4.0% and −3.1% in the plane and +0.0% along its normal", "values": {"work_of_separation_J_per_m2": 2.62, "shortest_distance_across_A": 1.7, "contact_potential_eV": -2.23}, "standard_errors": {}, "definitions": {"work_of_separation_J_per_m2": "The energy to part the interface into two relaxed slabs, with the film still strained.", "shortest_distance_across_A": "The shortest distance between an atom of the substrate and one of the film.", "contact_potential_eV": "The film's work function less the substrate's, on the bare faces that join."}, "search": ["the learned potential PET-MAD, with D3's dispersion, relaxed 32 placings, and has a work of separation of 2.72 J/m² for this one", "RuAl ends, before relaxing and in one cell of its face, in RuAl, RuAl at 2.1 Å", "LaH₂ ends, before relaxing and in one cell of its face, in H, La at 0.8 Å, H at 1.6 Å"], "other_endings": [], "bonding": "shortest distance across 1.70 Å (H–Ru, the film's atom first); contacts within 1.17 times their covalent radii and 0.7 Å of both atoms' shortest: H–Ru 5.6 per nm² at 1.70–1.75 Å, La–Ru 3.2 per nm² at 2.49–3.50 Å, La–Al 5.6 per nm² at 3.01–3.41 Å", "structure": {"cell_A": [[-5.957, 8.425, 0.0], [-8.936, -8.425, 0.0], [0.0, 0.0, 38.4]], "symbols": "Ru Al Ru Al Ru Al Ru Al Ru Al Ru Al Ru Al Ru Al Ru Al Ru Al Ru Al Ru Al Ru Al Ru Al Ru Al Ru Al Ru Al Ru Al Ru Al Ru Al Ru Al Ru Al Ru Al Ru Al Ru Al Ru Al Ru Al Ru Al Ru Al Ru Al Ru Al Ru Al Ru Al Ru Al Ru Al Ru Al Ru Al Ru Al Ru Al Ru Al Ru Al Ru Al Ru Al Ru Al Ru Al Ru Al Ru Al Ru Al Ru Al Ru Al Ru Al Ru Al Ru Al Ru Al Ru Al Ru Al Ru Al Ru Al Ru Al Ru Al H La H H La H H La H H La H H La H H La H H La H H La H H La H H La H H La H H La H H La H H La H H La H H La H H La H H La H H La H H La H H La H H La H H La H H La H H La H H La H H La H H La H H La H H La H H La H H La H H La H H La H H La H H La H", "substrate_atoms": 120, "positions_from_the_learned_potential_A": [[-11.91, 2.1, 7.33], [-10.42, -0.0, 7.36], [-11.91, -0.0, 9.43], [-10.42, 2.1, 9.4], [-11.91, 2.1, 11.5], [-10.42, -0.0, 11.52], [-11.91, -0.0, 13.62], [-10.42, 2.1, 13.61], [-11.92, 2.08, 15.72], [-10.43, -0.01, 15.7], [-11.82, -0.08, 17.97], [-10.44, 2.08, 17.7], [-8.93, -2.11, 7.33], [-7.44, -4.22, 7.36], [-8.93, -4.22, 9.43], [-7.44, -2.11, 9.4], [-8.93, -2.11, 11.5], [-7.45, -4.21, 11.52], [-8.92, -4.22, 13.61], [-7.44, -2.11, 13.58], [-8.9, -2.12, 15.7], [-7.44, -4.23, 15.77], [-9.05, -4.22, 18.0], [-7.39, -2.17, 17.75], [-8.93, 2.1, 7.33], [-7.44, -0.0, 7.36], [-8.93, -0.0, 9.43], [-7.44, 2.1, 9.4], [-8.93, 2.1, 11.5], [-7.45, -0.0, 11.52], [-8.93, 0.0, 13.62], [-7.45, 2.11, 13.6], [-8.92, 2.13, 15.73], [-7.41, -0.0, 15.71], [-8.9, 0.01, 17.84], [-7.44, 2.16, 17.76], [-2.98, -2.11, 7.33], [-7.44, 4.21, 7.36], [-8.93, 4.21, 9.43], [-7.44, 6.31, 9.4], [-2.98, -2.11, 11.5], [-7.45, 4.21, 11.52], [-8.94, 4.21, 13.63], [-7.45, 6.32, 13.57], [-2.98, -2.09, 15.65], [-7.44, 4.22, 15.76], [-8.9, 4.28, 18.02], [-7.46, 6.37, 17.58], [-5.95, -2.11, 7.33], [-10.42, 4.21, 7.36], [-5.96, -4.22, 9.43], [-4.47, -2.11, 9.4], [-5.96, -2.11, 11.5], [-10.42, 4.21, 11.52], [-5.95, -4.23, 13.63], [-4.48, -2.11, 13.58], [-5.97, -2.14, 15.68], [-10.42, 4.19, 15.77], [-5.94, -4.26, 18.02], [-4.47, -2.13, 17.6], [-5.95, 2.1, 7.33], [-4.46, -0.0, 7.36], [-5.96, -0.0, 9.43], [-4.47, 2.1, 9.4], [-5.96, 2.1, 11.5], [-4.47, -0.0, 11.52], [-5.95, 0.0, 13.62], [-4.48, 2.11, 13.59], [-5.96, 2.13, 15.7], [-4.49, -0.0, 15.75], [-6.02, -0.02, 17.93], [-4.47, 2.09, 17.69], [-5.95, 6.32, 7.33], [-4.46, 4.21, 7.36], [-5.96, 4.21, 9.43], [-4.47, 6.31, 9.4], [-5.96, 6.32, 11.5], [-4.47, 4.21, 11.52], [-5.97, 4.22, 13.61], [-13.4, -2.11, 13.58], [-5.96, 6.34, 15.66], [-4.5, 4.23, 15.72], [-5.87, 4.24, 18.03], [-4.53, 6.38, 17.69], [-2.98, 2.1, 7.33], [-1.49, -0.0, 7.36], [-2.98, -0.0, 9.43], [-1.49, 2.1, 9.4], [-2.98, 2.1, 11.5], [-1.49, -0.0, 11.52], [-2.98, 0.01, 13.61], [-10.42, -6.32, 13.58], [-3.0, 2.11, 15.66], [-1.49, 0.01, 15.73], [-3.04, 0.01, 17.99], [-1.5, 2.09, 17.58], [-11.91, -2.11, 7.33], [-10.42, -4.22, 7.36], [-2.98, 4.21, 9.43], [-10.42, -2.11, 9.4], [-11.91, -2.11, 11.5], [-10.42, -4.21, 11.52], [-2.98, 4.21, 13.62], [-10.42, -2.11, 13.6], [-11.92, -2.12, 15.7], [-10.4, -4.21, 15.7], [-2.99, 4.23, 17.85], [-10.36, -2.12, 17.64], [-8.93, -6.32, 7.33], [-13.4, -0.0, 7.36], [-5.96, 8.42, 9.43], [-7.44, -6.32, 9.4], [-8.93, -6.32, 11.5], [-13.4, -0.0, 11.52], [-8.93, -8.42, 13.61], [-7.43, -6.32, 13.59], [-8.93, -6.33, 15.67], [-13.4, -0.0, 15.75], [-8.95, -8.39, 18.0], [-7.49, -6.31, 17.7], [-3.72, 2.96, 31.07], [-2.03, 1.4, 30.19], [-4.3, 0.79, 29.47], [-2.01, 1.41, 27.84], [-4.28, 0.8, 27.0], [-3.56, 3.0, 26.18], [-4.3, 0.79, 24.54], [-3.57, 2.99, 23.75], [-1.86, 1.44, 22.96], [-3.6, 2.92, 21.29], [-1.76, 1.46, 20.5], [-3.58, 0.49, 19.5], [-6.7, 0.15, 31.07], [-5.01, -1.4, 30.19], [-7.28, -2.02, 29.47], [-4.99, -1.4, 27.84], [-7.26, -2.01, 27.0], [-6.53, 0.19, 26.18], [-7.28, -2.01, 24.54], [-6.58, 0.17, 23.73], [-4.85, -1.35, 22.98], [-6.37, 0.21, 21.38], [-4.89, -1.32, 20.44], [-7.11, -1.91, 21.41], [-7.69, 3.89, 31.07], [-6.0, 2.34, 30.19], [-8.27, 1.72, 29.47], [-5.99, 2.35, 27.84], [-8.25, 1.73, 27.0], [-7.53, 3.93, 26.18], [-8.27, 1.73, 24.54], [-7.53, 3.94, 23.79], [-5.85, 2.38, 23.01], [-7.5, 4.01, 21.4], [-5.9, 2.35, 20.53], [-8.1, 1.73, 21.37], [-2.73, -0.79, 31.07], [-7.0, 6.09, 30.19], [-3.31, -2.96, 29.47], [-6.98, 6.09, 27.84], [-3.29, -2.95, 27.0], [-2.56, -0.75, 26.18], [-3.31, -2.95, 24.54], [-2.58, -0.75, 23.77], [-6.83, 6.12, 22.96], [-2.6, -0.71, 21.39], [-6.91, 6.14, 20.48], [-8.97, 5.23, 19.48], [-9.68, -2.66, 31.07], [-7.99, -4.21, 30.19], [-10.26, -4.83, 29.47], [-7.97, -4.2, 27.84], [-10.24, -4.82, 27.0], [-9.51, -2.62, 26.18], [-10.26, -4.82, 24.54], [-9.56, -2.62, 23.72], [-7.84, -4.17, 23.04], [-9.63, -2.59, 21.28], [-7.68, -4.05, 20.53], [-9.67, -4.71, 19.54], [-10.67, 1.08, 31.07], [-8.98, -0.47, 30.19], [-11.25, -1.08, 29.47], [-8.96, -0.46, 27.84], [-11.23, -1.07, 27.0], [-10.51, 1.12, 26.18], [-11.25, -1.08, 24.54], [-10.54, 1.12, 23.75], [-8.86, -0.43, 22.96], [-10.59, 1.09, 21.31], [-8.77, -0.39, 20.26], [-11.33, -1.0, 19.39], [-5.71, -3.6, 31.07], [-9.97, 3.28, 30.19], [-6.29, -5.76, 29.47], [-9.96, 3.28, 27.84], [-6.27, -5.76, 27.0], [-5.54, -3.56, 26.18], [-6.28, -5.76, 24.54], [-5.55, -3.55, 23.77], [-9.8, 3.33, 23.05], [-5.34, -3.54, 21.4], [-9.75, 3.29, 20.54], [-5.93, -5.18, 19.48], [-13.65, -1.72, 31.07], [-11.96, -3.28, 30.19], [-5.29, 4.53, 29.47], [-11.94, -3.27, 27.84], [-5.27, 4.54, 27.0], [-13.48, -1.69, 26.18], [-5.29, 4.54, 24.54], [-13.49, -1.7, 23.72], [-11.8, -3.26, 22.9], [-13.51, -1.74, 21.24], [-11.82, -3.39, 20.18], [-5.45, 4.51, 19.65], [-8.69, -6.4, 31.07], [-12.95, 0.47, 30.19], [-0.33, -0.15, 29.47], [-12.94, 0.48, 27.84], [-0.31, -0.14, 27.0], [-8.52, -6.37, 26.18], [-0.33, -0.14, 24.54], [-8.53, -6.38, 23.75], [-12.78, 0.49, 22.99], [-8.47, -6.28, 21.34], [-12.84, 0.5, 20.44], [-6.09, 8.3, 19.69]], "relaxed_positions_A": [[-11.91, 2.1, 7.33], [-10.42, -0.0, 7.36], [-11.91, -0.0, 9.43], [-10.42, 2.1, 9.4], [-11.91, 2.1, 11.5], [-10.42, -0.0, 11.52], [-11.92, -0.0, 13.64], [-10.42, 2.1, 13.62], [-11.92, 2.09, 15.73], [-10.42, 0.0, 15.73], [-11.8, -0.04, 17.95], [-10.42, 2.12, 17.69], [-8.93, -2.11, 7.33], [-7.44, -4.22, 7.36], [-8.93, -4.22, 9.43], [-7.44, -2.11, 9.4], [-8.93, -2.11, 11.5], [-7.45, -4.21, 11.52], [-8.92, -4.21, 13.64], [-7.45, -2.1, 13.59], [-8.9, -2.11, 15.71], [-7.44, -4.23, 15.82], [-9.05, -4.21, 17.99], [-7.41, -2.17, 17.78], [-8.93, 2.1, 7.33], [-7.44, -0.0, 7.36], [-8.93, -0.0, 9.43], [-7.44, 2.1, 9.4], [-8.93, 2.1, 11.5], [-7.45, -0.0, 11.52], [-8.93, 0.01, 13.64], [-7.45, 2.11, 13.6], [-8.91, 2.14, 15.73], [-7.42, 0.0, 15.75], [-8.9, 0.07, 17.89], [-7.42, 2.18, 17.77], [-2.98, -2.11, 7.33], [-7.44, 4.21, 7.36], [-8.93, 4.21, 9.43], [-7.44, 6.31, 9.4], [-2.98, -2.11, 11.5], [-7.45, 4.21, 11.52], [-8.94, 4.22, 13.65], [-7.44, 6.33, 13.57], [-2.98, -2.08, 15.64], [-7.43, 4.23, 15.79], [-8.89, 4.3, 18.04], [-7.47, 6.39, 17.6], [-5.95, -2.11, 7.33], [-10.42, 4.21, 7.36], [-5.96, -4.22, 9.43], [-4.47, -2.11, 9.4], [-5.96, -2.11, 11.5], [-10.42, 4.21, 11.52], [-5.95, -4.22, 13.65], [-4.48, -2.1, 13.58], [-5.97, -2.14, 15.68], [-10.42, 4.2, 15.81], [-5.94, -4.26, 18.03], [-4.47, -2.12, 17.6], [-5.95, 2.1, 7.33], [-4.46, -0.0, 7.36], [-5.96, -0.0, 9.43], [-4.47, 2.1, 9.4], [-5.96, 2.1, 11.5], [-4.47, -0.0, 11.52], [-5.95, 0.0, 13.64], [-4.48, 2.12, 13.58], [-5.96, 2.13, 15.69], [-4.49, 0.0, 15.79], [-6.02, -0.03, 17.93], [-4.49, 2.08, 17.68], [-5.95, 6.32, 7.33], [-4.46, 4.21, 7.36], [-5.96, 4.21, 9.43], [-4.47, 6.31, 9.4], [-5.96, 6.32, 11.5], [-4.47, 4.21, 11.52], [-5.97, 4.22, 13.63], [-13.4, -2.11, 13.59], [-5.96, 6.35, 15.66], [-4.51, 4.24, 15.75], [-5.88, 4.24, 18.03], [-4.54, 6.4, 17.72], [-2.98, 2.1, 7.33], [-1.49, -0.0, 7.36], [-2.98, -0.0, 9.43], [-1.49, 2.1, 9.4], [-2.98, 2.1, 11.5], [-1.49, -0.0, 11.52], [-2.99, 0.01, 13.64], [-10.43, -6.32, 13.58], [-3.01, 2.12, 15.66], [-1.5, 0.02, 15.77], [-3.05, 0.02, 18.03], [-1.52, 2.1, 17.6], [-11.91, -2.11, 7.33], [-10.42, -4.22, 7.36], [-2.98, 4.21, 9.43], [-10.42, -2.11, 9.4], [-11.91, -2.11, 11.5], [-10.42, -4.21, 11.52], [-2.98, 4.21, 13.64], [-10.42, -2.11, 13.61], [-11.92, -2.1, 15.71], [-10.41, -4.19, 15.74], [-3.02, 4.24, 17.86], [-10.36, -2.11, 17.67], [-8.93, -6.32, 7.33], [-13.4, -0.0, 7.36], [-5.96, 8.42, 9.43], [-7.44, -6.32, 9.4], [-8.93, -6.32, 11.5], [-13.4, -0.0, 11.52], [-8.93, -8.42, 13.63], [-7.43, -6.32, 13.6], [-8.94, -6.32, 15.67], [-13.4, 0.02, 15.8], [-8.96, -8.37, 18.02], [-7.5, -6.3, 17.72], [-3.74, 2.93, 31.08], [-2.05, 1.38, 30.2], [-4.32, 0.76, 29.48], [-2.03, 1.38, 27.85], [-4.3, 0.77, 27.01], [-3.58, 2.97, 26.2], [-4.32, 0.77, 24.56], [-3.58, 2.97, 23.75], [-1.86, 1.42, 23.0], [-3.56, 2.88, 21.28], [-1.71, 1.41, 20.56], [-3.64, 0.53, 19.53], [-6.72, 0.12, 31.08], [-5.03, -1.43, 30.2], [-7.3, -2.05, 29.48], [-5.01, -1.42, 27.85], [-7.28, -2.04, 27.01], [-6.55, 0.16, 26.2], [-7.3, -2.04, 24.56], [-6.6, 0.11, 23.69], [-4.81, -1.36, 23.0], [-6.34, 0.14, 21.32], [-4.79, -1.41, 20.51], [-7.01, -2.0, 21.98], [-7.71, 3.86, 31.08], [-6.02, 2.31, 30.2], [-8.29, 1.7, 29.48], [-6.01, 2.32, 27.85], [-8.27, 1.71, 27.01], [-7.55, 3.9, 26.2], [-8.29, 1.7, 24.56], [-7.54, 3.9, 23.79], [-5.83, 2.34, 23.01], [-7.46, 3.94, 21.38], [-5.84, 2.28, 20.55], [-8.04, 1.66, 21.59], [-2.75, -0.82, 31.08], [-7.02, 6.06, 30.2], [-3.33, -2.98, 29.48], [-7.0, 6.06, 27.85], [-3.31, -2.97, 27.01], [-2.58, -0.78, 26.2], [-3.33, -2.98, 24.56], [-2.58, -0.78, 23.78], [-6.84, 6.08, 22.98], [-2.56, -0.73, 21.39], [-6.87, 6.1, 20.54], [-8.98, 5.24, 19.52], [-9.7, -2.69, 31.08], [-8.01, -4.24, 30.2], [-10.28, -4.86, 29.48], [-7.99, -4.23, 27.85], [-10.26, -4.85, 27.01], [-9.53, -2.65, 26.2], [-10.28, -4.85, 24.56], [-9.58, -2.65, 23.72], [-7.85, -4.22, 23.07], [-9.59, -2.59, 21.28], [-7.67, -4.05, 20.61], [-9.66, -4.77, 19.52], [-10.69, 1.06, 31.08], [-9.0, -0.5, 30.2], [-11.27, -1.11, 29.48], [-8.98, -0.49, 27.85], [-11.25, -1.1, 27.01], [-10.53, 1.1, 26.2], [-11.27, -1.11, 24.56], [-10.56, 1.09, 23.77], [-8.9, -0.46, 22.95], [-10.55, 1.03, 21.31], [-8.75, -0.41, 20.32], [-11.32, -1.07, 19.3], [-5.73, -3.62, 31.08], [-9.99, 3.25, 30.2], [-6.31, -5.79, 29.48], [-9.98, 3.26, 27.85], [-6.29, -5.78, 27.01], [-5.56, -3.59, 26.2], [-6.31, -5.79, 24.56], [-5.57, -3.56, 23.74], [-9.81, 3.31, 23.06], [-5.32, -3.61, 21.38], [-9.72, 3.23, 20.58], [-5.94, -5.24, 19.45], [-13.67, -1.75, 31.08], [-11.98, -3.3, 30.2], [-5.31, 4.51, 29.48], [-11.96, -3.3, 27.85], [-5.29, 4.51, 27.01], [-13.5, -1.71, 26.2], [-5.31, 4.51, 24.56], [-13.52, -1.72, 23.74], [-11.82, -3.28, 22.9], [-13.47, -1.76, 21.26], [-11.77, -3.42, 20.24], [-5.4, 4.48, 19.65], [-8.71, -6.43, 31.08], [-12.97, 0.44, 30.2], [-0.35, -0.18, 29.48], [-12.96, 0.45, 27.85], [-0.33, -0.17, 27.01], [-8.54, -6.39, 26.2], [-0.35, -0.17, 24.56], [-8.53, -6.4, 23.77], [-12.77, 0.46, 23.0], [-8.42, -6.26, 21.35], [-12.81, 0.48, 20.5], [-6.04, 8.28, 19.72]], "largest_force_eV_per_A": 0.069}, "notes_on_the_results": {"warnings": ["The joined cell has rearranged, moving an atom of H in LaH₂ by 2.3 Å, and another search could end elsewhere."]}, "run_times": ["structure search with the learned potential PET-MAD and D3 (228 atoms): 395 s on 16 vCPUs (AMD EPYC).", "r²SCAN+rVV10 relaxation of a slab in our DFT code, 3 runs (108 to 228 atoms): 124 to 670 s each on 16 vCPUs (Intel Xeon).", "r²SCAN+rVV10 single point of a slab in our DFT code (228 atoms): 507 s on 60 vCPUs (AMD EPYC).", "r²SCAN+rVV10 single point of a slab in our DFT code, 2 runs (108 to 120 atoms): 196 to 335 s each on 16 vCPUs (Intel Xeon)."]}